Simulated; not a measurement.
{"formula": "IrCuZn2", "space_group": "Pmmn", "property": "Bader charges", "method": {"name": "r²SCAN, with Bader's analysis of the density", "program": "our DFT code", "known_error": "In our tests on over 100 crystals, our DFT code's and VASP's mean charges of an element differed by 0.01 e in the median, and by about 0.3 e at most, in perchlorates, where our DFT code's match a calculation with all the electrons."}, "notes": ["A Bader charge is not an oxidation state: in a salt it's usually smaller, and in an alloy it also counts how the atoms share the space.", "Our own script averages the atoms' charges, and gives any maximum of the density on a bond between two like atoms of a non-metal or metalloid to those atoms.", "Electrons between the atoms, as in an electride, count as an atom's unless the density has a maximum there.", "The values leave out spin–orbit coupling."], "values": {"mean_charges_e": {"Ir": -0.98, "Cu": 0.13, "Zn": 0.42}, "mean_basin_volumes_Å3": {"Ir": 19.2, "Cu": 11.4, "Zn": 10.9}}, "structure": {"origin_choice": 2, "cell": {"a": 4.294, "b": 5.414, "c": 4.508}, "sites": [["Ir", "2a", 0.25, 0.25, 0.1855], ["Cu", "2b", 0.25, 0.75, 0.1822], ["Zn", "4e", 0.25, 0.0004, 0.686]], "relaxed_in": "r²SCAN", "starting_structure": "a calculated one from the Open Quantum Materials Database"}, "ground_state": {"method": "r²SCAN", "program": "our DFT code", "energy_above_hull_meV_per_atom": 25, "magnetic_order": "none"}, "notes_on_the_results": {"notes": ["The remaining notes are on the crystal's structure and ground state.", "The crystal lies 25 meV per atom above another structure of this formula, one from Alexandria in space group P4/mmm."]}, "run_times": {"this_property": ["Our DFT code, r²SCAN single point with Bader charges (8 atoms, 864 k-points): 38 s on 4 vCPUs (Intel Xeon)."]}}